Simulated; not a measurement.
{"formula": "Ba6Au2P", "space_group": "Pnnm", "property": "electric field gradients and quadrupole couplings", "method": {"name": "r²SCAN", "program": "dft", "known_error": "These runs use's own PAW data, which differ from the ground state's."}, "notes": ["The gradients are for atoms at rest. Vzz is the tensor's principal value of largest size. A coupling is the size of eQVzz/h, for the isotope's tabulated quadrupole moment Q (Stone, IAEA, INDC(NDS)-0833, 2021). A site's number counts its element's sites in the structure's order.", "Spin–orbit coupling is left out, which can move the gradients at and beside Au. In our tests it moved some heavy elements' by next to nothing, and Bi's in Bi₂Se₃ by over half."], "caution": "Some of these results are doubtful; see the notes after them.", "structure": {"cell": {"a": 7.745, "b": 8.203, "c": 13.889}, "sites": [["Ba", "4g", 0.224, 0.1733, 0], ["Ba", "8h", 0.2332, 0.6627, 0.1618], ["Au", "4e", 0, 0, 0.1762], ["P", "2c", 0, 0.5, 0]], "relaxed_in": "r²SCAN", "starting_structure": "a calculated one from the Alexandria database"}, "values": {"sites": {"Ba1": {"Vzz_1e21_V_per_m2": -7.9, "asymmetry": 0.0, "isotope": "137Ba", "quadrupole_coupling_size_MHz": 45.1, "highest_NQR_line_MHz": 22.5}, "Ba2": {"Vzz_1e21_V_per_m2": -12.2, "asymmetry": 0.69, "isotope": "137Ba", "quadrupole_coupling_size_MHz": 69.5, "highest_NQR_line_MHz": 37.4}, "Au": {"Vzz_1e21_V_per_m2": 6.61, "asymmetry": 0.02, "Vzz_axis": "at 49° to its shortest bond (to Ba)", "isotope": "197Au", "quadrupole_coupling_size_MHz": 87.5, "highest_NQR_line_MHz": 43.7}, "P": {"Vzz_1e21_V_per_m2": 0.14, "asymmetry": 0.13}}}, "ground_state": {"method": "r²SCAN", "program": "dft", "energy_above_hull_meV_per_atom": 41, "magnetic_order": "none", "kind_of_order_is_decided_in_this_method": false}, "notes_on_the_results": {"notes": ["Among the atoms of Au, Vzz lies along 2 different directions.", "By Löwdin's projections in the DFT code, Au's d orbitals hold 9.71 electrons, and dxy + dx²−y² − (dxz + dyz)/2 − dz² is 0.00, with z along the axis of Vzz. These counts move charge from anions to cations, so they compare only between sites with like neighbours, and to about 0.03 electron. A positive imbalance makes Vzz more positive, but uneven p orbitals, which aren't counted, often outweigh it.", "The gradient at Au is less sure than the known error says. Those of linear gold(I) were 11 to 38% too small, and those of square-planar gold(III) up to 1.9 mm/s off, most of all where the measured one is near zero.", "At Ba1, Ba2 and P, a coarser mesh of k-points may change the gradient by up to a quarter, or by 0.04 × 10²¹ V/m² where it is small."]}, "run_times": {"this_property": ["r²SCAN single point with electric field gradients (18 atoms, 216 k-points): 2.4 min on 4 vCPUs (Intel Xeon).", "r²SCAN single point with electric field gradients on a coarser k-mesh as a check (18 atoms, 108 k-points): 2.0 min on 4 vCPUs (Intel Xeon).", "r²SCAN single point (18 atoms, 108 k-points): 47 s on 16 vCPUs (Intel Xeon).", "Together these used 30 vCPU-minutes."]}}